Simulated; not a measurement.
{"formula": "Hf2FeIr2CuGa2", "space_group": "P-4m2", "property": "orbital make-up of the electronic states", "method": {"name": "r²SCAN, with Löwdin's projections of the states", "program": "our DFT code", "known_error": "In our tests on 61 crystals, our DFT code and VASP agreed within 0.05 eV on a centre and 1 point on a share nine times in ten, but another choice of orbitals often changes a share by 10 to 60% of itself, and typically moves a centre by 0.1 eV, or by 0.3 for an early metal's d and 0.7 for a metal's p."}, "notes": ["Our DFT code projects the states on free atoms' orbitals, made orthogonal by Löwdin's method, and our own script averages over energy, so counts and shares are approximate.", "A shell's centre is the mean energy of the middle 80% of its filled states, over all its element's atoms, and its marks are the means around their 10% and 90% points. Its count includes its share of the bonds, so a formally empty shell has one too.", "Energies are from the Fermi level, and states are counted down to −12 eV, or −17 for Hf 5d, Ga 4s and Ga 4p. A shell may have gaps between its marks, so its centre is a mean and needn't be a level. Weight in a distant band can pull a mark far out, and the centre too.", "Densities of states are of both spins, and are converged to about 5%, except beside narrow peaks and in dips. Those at the Fermi level are averaged over about 0.1 eV, so beside a steep edge they take in its tail.", "The rest of the states lies in shells that aren't named, such as most elements' outer s, or in no orbital, as between the atoms. Most metals' empty p shells aren't projected on, so their neighbours' counts and shares take in part of that weight.", "These states are calculated without spin–orbit coupling, which would split Hf 5d and Ir 5d.", "The remaining notes are on the crystal's structure and ground state.", "r²SCAN puts the magnetic metals Cr, Fe and Co too low in energy beside many of their compounds, so one that has been made can seem unstable, most of all where that element is among its competing phases.", "r²SCAN can give a metal moments that are too large, or that the real one lacks, and can choose the wrong order."], "structure": {"cell": {"a": 4.394, "c": 6.267}, "sites": [["Hf", "2g", 0, 0.5, 0.2481], ["Fe", "1a", 0, 0, 0], ["Ir", "1b", 0.5, 0.5, 0], ["Ir", "1d", 0, 0, 0.5], ["Cu", "1c", 0.5, 0.5, 0.5], ["Ga", "2g", 0, 0.5, 0.755]], "relaxed_in": "r²SCAN", "starting_structure": "a calculated one from the Open Quantum Materials Database"}, "values": {"filled_shells": {"Hf 5d": {"electrons_per_atom": 3.1, "centre_eV": -3.09, "lower_mark_eV": -6.4, "upper_mark_eV": -0.7}, "Fe 3d": {"electrons_per_atom": 6.8, "centre_eV": -2.04, "lower_mark_eV": -3.9, "upper_mark_eV": -0.5}, "Ir 5d": {"electrons_per_atom": 8.0, "centre_eV": -3.21, "lower_mark_eV": -5.1, "upper_mark_eV": -1.5}, "Cu 3d": {"electrons_per_atom": 9.7, "centre_eV": -3.54, "lower_mark_eV": -4.5, "upper_mark_eV": -2.4}, "Ga 4s": {"electrons_per_atom": 1.1, "centre_eV": -7.61, "lower_mark_eV": -9.3, "upper_mark_eV": -2.7}, "Ga 4p": {"electrons_per_atom": 2.5, "centre_eV": -3.78, "lower_mark_eV": -6.4, "upper_mark_eV": -0.8}}, "states_at_the_fermi_level_per_eV_per_atom": 0.5, "mean_states_per_eV_per_atom_in_ranges_from_the_fermi_level": {"−1.5 to 0 eV": 0.65, "−0.3 to 0 eV": 0.46, "0 to 0.3 eV": 0.43, "0 to 1.5 eV": 0.3}, "shares_at_the_fermi_level_percent": {"Fe 3d": 33, "Ir 5d": 21, "Hf 5d": 18, "Ga 4p": 14, "Cu 3d": 3, "Ga 4s": 2, "the rest": 8}, "states_at_the_fermi_level_per_eV_per_atom_of_its_element": {"Hf 5d": 0.36, "Fe 3d": 1.29, "Ir 5d": 0.42, "Cu 3d": 0.13, "Ga 4s": 0.035, "Ga 4p": 0.28}}, "ground_state": {"method": "r²SCAN", "program": "our DFT code", "energy_above_hull_meV_per_atom": 117, "magnetic_order": "antiferromagnetic"}, "notes_on_the_results": {"notes": ["Within 1.5 eV of the Fermi level the density of states, per eV and atom and averaged over about 0.1 eV, is highest (0.89) at −0.60 eV. It stays above half of that from −1.58 to −0.28 eV, which reaches beyond those 1.5 eV. Within 1.5 eV of the Fermi level it is lowest (0.15) at +1.25 eV."]}, "run_times": {"this_property": ["Our DFT code, r²SCAN single point with density of states (16 atoms, 6×6×6 k-mesh, 11×11×11 k-mesh for the density of states, spin-polarised): 1.9 min on 16 vCPUs (AMD EPYC)."]}}